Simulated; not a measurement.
{"series": "infrared bands: dissociative adsorption, as the face changes (reaction: SiH₄(g) → SiH₃* + H*; crystal: Si; cover of the other sites: H)", "what_changes": "the face", "about": "These values are gathered from the members' own records, and the series may have further members that aren't given here. A pair of members is compared in the methods that have both. The methods disagree on it if two put it in opposite orders, each by more than any stated margin, and it's otherwise too close to tell if one is within that margin. Signs are counted likewise. A percentage is null where the mean size is within the margin. Agreement between methods doesn't show that they're right.", "quantities": [{"quantity": "the harmonic wavenumber of the mean M–H stretch of MH₃, after the step, in cm⁻¹", "methods_and_checks": ["Plane-wave PAW DFT on slabs in VASP 6.6.1, with each method's force constants at its own minimum, for the atoms around the named group alone. In the quantity's name, M stands for an added group's central atom, A for one of the face's own atoms other than C, N, O or a chalcogen, and Hal for a halogen. A mean is over r²SCAN+rVV10's modes of that motion, by our code's assignment, whatever their phase or intensity, so neither it nor a highest mode need be where a member's band peaks. The other methods' modes are matched to those. Anharmonicity, which these values lack, lowers a stretch of H by about 4%, or more if it's hydrogen-bonded. Against 31 measured bands of groups on semiconductors, r²SCAN+rVV10's wavenumbers (with anharmonicity for stretches of H, and otherwise harmonic) are a median 0.6% off, or 12 cm⁻¹, with 12 too high. 30 are within 6%, and the worst is 7% off. Of 23 differences of 20 cm⁻¹ or more between like bands, 23 have the right sign, and their median error is 30%. That passed our marks, which were a median of 2.5%, nine in ten within 6%, four signs in five, and differences to 50%."], "members": [{"member": "(110), at two bonded surface atoms (bare Si and bare Si)", "note": "Here it's the mean Si–H stretch of SiH₃ on Si.", "r²SCAN+rVV10": 2212.0, "rev-vdW-DF2": 2142.0, "PBEsol": 2138.0}, {"member": "(111), at two neighbouring top atoms (bare Si and bare Si)", "note": "Here it's the mean Si–H stretch of SiH₃ on Si.", "r²SCAN+rVV10": 2208.0, "rev-vdW-DF2": 2138.0, "PBEsol": 2143.0}], "agreement": {"margin": 10.0, "all methods": {"on_each_member's_sign": {"agree": 2, "disagree": 0}, "on_each_pair's_order": {"agree": 0, "disagree": 0, "too_close_to_tell": 1}}, "rev-vdW-DF2 against r²SCAN+rVV10": {"on_each_member's_sign": {"agree": 2, "disagree": 0}, "on_each_pair's_order": {"agree": 0, "disagree": 0, "too_close_to_tell": 1}, "mean_difference": -70.0, "mean_absolute_difference_as_percent_of_the_mean_size": 3.2, "mean_absolute_difference_in_changes_between_members_as_percent_of_their_mean_size": null}, "PBEsol against r²SCAN+rVV10": {"on_each_member's_sign": {"agree": 2, "disagree": 0}, "on_each_pair's_order": {"agree": 0, "disagree": 0, "too_close_to_tell": 1}, "mean_difference": -69.5, "mean_absolute_difference_as_percent_of_the_mean_size": 3.1, "mean_absolute_difference_in_changes_between_members_as_percent_of_their_mean_size": null}}}, {"quantity": "the harmonic wavenumber of the mean A–H stretch of AH, after the step, in cm⁻¹", "methods_and_checks": ["Plane-wave PAW DFT on slabs in VASP 6.6.1, with each method's force constants at its own minimum, for the atoms around the named group alone. In the quantity's name, M stands for an added group's central atom, A for one of the face's own atoms other than C, N, O or a chalcogen, and Hal for a halogen. A mean is over r²SCAN+rVV10's modes of that motion, by our code's assignment, whatever their phase or intensity, so neither it nor a highest mode need be where a member's band peaks. The other methods' modes are matched to those. Anharmonicity, which these values lack, lowers a stretch of H by about 4%, or more if it's hydrogen-bonded. Against 31 measured bands of groups on semiconductors, r²SCAN+rVV10's wavenumbers (with anharmonicity for stretches of H, and otherwise harmonic) are a median 0.6% off, or 12 cm⁻¹, with 12 too high. 30 are within 6%, and the worst is 7% off. Of 23 differences of 20 cm⁻¹ or more between like bands, 23 have the right sign, and their median error is 30%. That passed our marks, which were a median of 2.5%, nine in ten within 6%, four signs in five, and differences to 50%."], "members": [{"member": "(110), at two bonded surface atoms (bare Si and bare Si)", "note": "Here it's the mean Si–H stretch of SiH on three Si.", "r²SCAN+rVV10": 2140.0, "rev-vdW-DF2": 2064.0, "PBEsol": 2077.0}, {"member": "(111), at two neighbouring top atoms (bare Si and bare Si)", "note": "Here it's the mean Si–H stretch of SiH on three Si.", "r²SCAN+rVV10": 2145.0, "rev-vdW-DF2": 2068.0, "PBEsol": 2085.0}], "agreement": {"margin": 10.0, "all methods": {"on_each_member's_sign": {"agree": 2, "disagree": 0}, "on_each_pair's_order": {"agree": 0, "disagree": 0, "too_close_to_tell": 1}}, "rev-vdW-DF2 against r²SCAN+rVV10": {"on_each_member's_sign": {"agree": 2, "disagree": 0}, "on_each_pair's_order": {"agree": 0, "disagree": 0, "too_close_to_tell": 1}, "mean_difference": -76.5, "mean_absolute_difference_as_percent_of_the_mean_size": 3.6, "mean_absolute_difference_in_changes_between_members_as_percent_of_their_mean_size": null}, "PBEsol against r²SCAN+rVV10": {"on_each_member's_sign": {"agree": 2, "disagree": 0}, "on_each_pair's_order": {"agree": 0, "disagree": 0, "too_close_to_tell": 1}, "mean_difference": -61.5, "mean_absolute_difference_as_percent_of_the_mean_size": 2.9, "mean_absolute_difference_in_changes_between_members_as_percent_of_their_mean_size": null}}}, {"quantity": "the harmonic wavenumber of the mean umbrella of MH₃, after the step, in cm⁻¹", "methods_and_checks": ["Plane-wave PAW DFT on slabs in VASP 6.6.1, with each method's force constants at its own minimum, for the atoms around the named group alone. In the quantity's name, M stands for an added group's central atom, A for one of the face's own atoms other than C, N, O or a chalcogen, and Hal for a halogen. A mean is over r²SCAN+rVV10's modes of that motion, by our code's assignment, whatever their phase or intensity, so neither it nor a highest mode need be where a member's band peaks. The other methods' modes are matched to those. Anharmonicity, which these values lack, lowers a stretch of H by about 4%, or more if it's hydrogen-bonded. Against 31 measured bands of groups on semiconductors, r²SCAN+rVV10's wavenumbers (with anharmonicity for stretches of H, and otherwise harmonic) are a median 0.6% off, or 12 cm⁻¹, with 12 too high. 30 are within 6%, and the worst is 7% off. Of 23 differences of 20 cm⁻¹ or more between like bands, 23 have the right sign, and their median error is 30%. That passed our marks, which were a median of 2.5%, nine in ten within 6%, four signs in five, and differences to 50%."], "members": [{"member": "(110), at two bonded surface atoms (bare Si and bare Si)", "note": "Here it's the mean umbrella of SiH₃ on Si.", "r²SCAN+rVV10": 865.0, "rev-vdW-DF2": 837.0, "PBEsol": 806.0}, {"member": "(111), at two neighbouring top atoms (bare Si and bare Si)", "note": "Here it's the mean umbrella of SiH₃ on Si.", "r²SCAN+rVV10": 860.0, "rev-vdW-DF2": 833.0, "PBEsol": 804.0}], "agreement": {"margin": 10.0, "all methods": {"on_each_member's_sign": {"agree": 2, "disagree": 0}, "on_each_pair's_order": {"agree": 0, "disagree": 0, "too_close_to_tell": 1}}, "rev-vdW-DF2 against r²SCAN+rVV10": {"on_each_member's_sign": {"agree": 2, "disagree": 0}, "on_each_pair's_order": {"agree": 0, "disagree": 0, "too_close_to_tell": 1}, "mean_difference": -27.5, "mean_absolute_difference_as_percent_of_the_mean_size": 3.2, "mean_absolute_difference_in_changes_between_members_as_percent_of_their_mean_size": null}, "PBEsol against r²SCAN+rVV10": {"on_each_member's_sign": {"agree": 2, "disagree": 0}, "on_each_pair's_order": {"agree": 0, "disagree": 0, "too_close_to_tell": 1}, "mean_difference": -57.5, "mean_absolute_difference_as_percent_of_the_mean_size": 6.7, "mean_absolute_difference_in_changes_between_members_as_percent_of_their_mean_size": null}}}, {"quantity": "the harmonic wavenumber of the highest heavy-atom stretch of MH₃, after the step, in cm⁻¹", "methods_and_checks": ["Plane-wave PAW DFT on slabs in VASP 6.6.1, with each method's force constants at its own minimum, for the atoms around the named group alone. In the quantity's name, M stands for an added group's central atom, A for one of the face's own atoms other than C, N, O or a chalcogen, and Hal for a halogen. A mean is over r²SCAN+rVV10's modes of that motion, by our code's assignment, whatever their phase or intensity, so neither it nor a highest mode need be where a member's band peaks. The other methods' modes are matched to those. Anharmonicity, which these values lack, lowers a stretch of H by about 4%, or more if it's hydrogen-bonded. Against 31 measured bands of groups on semiconductors, r²SCAN+rVV10's wavenumbers (with anharmonicity for stretches of H, and otherwise harmonic) are a median 0.6% off, or 12 cm⁻¹, with 12 too high. 30 are within 6%, and the worst is 7% off. Of 23 differences of 20 cm⁻¹ or more between like bands, 23 have the right sign, and their median error is 30%. That passed our marks, which were a median of 2.5%, nine in ten within 6%, four signs in five, and differences to 50%."], "members": [{"member": "(110), at two bonded surface atoms (bare Si and bare Si)", "note": "Here it's the highest heavy-atom stretch of SiH₃ on Si.", "r²SCAN+rVV10": 452.0, "rev-vdW-DF2": 438.0, "PBEsol": 443.0}, {"member": "(111), at two neighbouring top atoms (bare Si and bare Si)", "note": "Here it's the highest heavy-atom stretch of SiH₃ on Si.", "r²SCAN+rVV10": 458.0, "rev-vdW-DF2": 444.0, "PBEsol": 447.0}], "agreement": {"margin": 10.0, "all methods": {"on_each_member's_sign": {"agree": 2, "disagree": 0}, "on_each_pair's_order": {"agree": 0, "disagree": 0, "too_close_to_tell": 1}}, "rev-vdW-DF2 against r²SCAN+rVV10": {"on_each_member's_sign": {"agree": 2, "disagree": 0}, "on_each_pair's_order": {"agree": 0, "disagree": 0, "too_close_to_tell": 1}, "mean_difference": -14.0, "mean_absolute_difference_as_percent_of_the_mean_size": 3.1, "mean_absolute_difference_in_changes_between_members_as_percent_of_their_mean_size": null}, "PBEsol against r²SCAN+rVV10": {"on_each_member's_sign": {"agree": 2, "disagree": 0}, "on_each_pair's_order": {"agree": 0, "disagree": 0, "too_close_to_tell": 1}, "mean_difference": -10.0, "mean_absolute_difference_as_percent_of_the_mean_size": 2.2, "mean_absolute_difference_in_changes_between_members_as_percent_of_their_mean_size": null}}}]}